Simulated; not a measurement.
{"formula": "RbLi6IrO6", "space_group": "R-3m", "property": "a calculation that gave no result", "of": {"calculation": "magnetocrystalline anisotropy", "settings": {"functional": "r2SCAN", "self-consistent": false}}, "method": {"name": "magnetocrystalline anisotropy, for the crystal as relaxed in r²SCAN", "program": "dft"}, "notes": ["The remaining notes are on the crystal's structure and ground state.", "The magnetic orders were compared without spin–orbit coupling, which is strong on Ir, and can change which is lowest.", "r²SCAN can choose the wrong magnetic order, or give one to a crystal that really has none."], "caution": "The crystal's structure or ground state is in some doubt; see the notes after the results.", "structure": {"cell": {"a": 8.209, "c": 7.169}, "sites": [["Rb", "3a", 0, 0, 0], ["Li", "18g", 0.3388, 0, 0.5], ["Ir", "3b", 0, 0, 0.5], ["O", "18h", 0.1176, 0.8824, 0.6545]], "relaxed_in": "r²SCAN", "starting_structure": "a calculated one, made by putting other elements into a structure from the Materials Project or the Crystallography Open Database and relaxing it with the learned potential PET-OMat"}, "ground_state": {"method": "r²SCAN", "program": "dft", "energy_above_hull_meV_per_atom": 4, "magnetic_order": "antiferromagnetic"}, "notes_on_the_results": {"notes": ["The anisotropy is not settled, since second variation couldn't be solved, and self-consistent runs alone aren't made for an order of so low a symmetry. The finest k-mesh has 60 points, with a smearing of 0.05 eV.", "The remaining notes are on the crystal's structure and ground state.", "The pattern of the opposed spins is in doubt, since the order that was lowest in rougher runs seems to lack a change of structure by which the ground state gained.", "A distortion to a lower symmetry strains the crystal by up to 1.2% and shifts atoms by up to 0.03 Å, which is averaged out in the structure that is given.", "Without a U, the gap in r²SCAN of a compound with moments on an open d shell can be several times too narrow.", "By the formula's charges, its Ir has four 5d electrons, and in an octahedron spin–orbit coupling usually leaves such an ion with no moment (J = 0). So the real crystal may well have no moments on Ir, and no order of them. In our tests K₂OsBr₆ and Ba₂YIrO₆ kept their moments even with the coupling, though both are really non-magnetic (Warzanowski et al., doi:10.1103/PhysRevB.108.125120, 2023; and Hammerath et al., arXiv:1707.06027, 2017)."]}, "run_times": {"this_calculation": ["r²SCAN single point with force-theorem magnetic anisotropy, stopped by an error (28 atoms, 60 k-points, spin-polarised): 43 s on 16 vCPUs (Intel Xeon).", "r²SCAN single point (28 atoms, 60 k-points, spin-polarised): 13 s on 16 vCPUs (Intel Xeon).", "pymatgen, Ewald sums of magnetic dipoles: 1 s on 4 vCPUs (AMD EPYC).", "Together these used 15 vCPU-minutes."]}}